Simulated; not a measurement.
{"formula": "SrLaGa3O7", "space_group": "Cmm2", "property": "point defect", "of": {"defect": "Ga vacancy", "site": ["Ga", "4e", 0, 0.3565, 0.5426]}, "method": {"name": "HSE06 supercell at one k-point, with the atoms held where r²SCAN left them after a search in PBEsol, and corrected for its size", "program": "VASP 6.6.1, with our DFT code for the band gap and the permittivities, and pydefect 0.10.1 for the correction"}, "notes": ["Only the nearest neighbours are listed, so longer bonds may be left out.", "The remaining notes are on the crystal's structure and ground state.", "The gap in r²SCAN is typically 20 to 30% too narrow, by our tests."], "caution": "Some of these results are doubtful; see the notes after them.", "structure": {"cell": {"a": 11.395, "b": 11.372, "c": 5.336}, "sites": [["Sr", "4e", 0, 0.1616, 0], ["La", "4d", 0.3364, 0, 0.0173], ["Ga", "4c", 0.25, 0.25, 0.51], ["Ga", "4d", 0.144, 0, 0.4751], ["Ga", "4e", 0, 0.3565, 0.5426], ["O", "2a", 0, 0, 0.3273], ["O", "2b", 0, 0.5, 0.7067], ["O", "4d", 0.1485, 0, 0.8119], ["O", "4e", 0, 0.3683, 0.205], ["O", "8f", 0.1264, 0.2918, 0.7114], ["O", "8f", 0.2158, 0.1241, 0.305]], "relaxed_in": "r²SCAN", "starting_structure": "a calculated one from the Alexandria database"}, "values": {"host_band_gap_eV": 5.04, "stable_charges": [3, 2, 1, 0, -1, -2, -3], "transition_levels": [{"charges": "+3/+2", "above_valence_band_eV": 0.54, "below_conduction_band_eV": 4.51}, {"charges": "+2/+1", "above_valence_band_eV": 0.94, "below_conduction_band_eV": 4.1}, {"charges": "+1/0", "above_valence_band_eV": 2.09, "below_conduction_band_eV": 2.95}, {"charges": "0/-1", "above_valence_band_eV": 2.26, "below_conduction_band_eV": 2.78}, {"charges": "-1/-2", "above_valence_band_eV": 2.51, "below_conduction_band_eV": 2.53}, {"charges": "-2/-3", "above_valence_band_eV": 2.62, "below_conduction_band_eV": 2.42}]}, "ground_state": {"method": "r²SCAN", "program": "our DFT code", "energy_above_hull_meV_per_atom": 0, "magnetic_order": "none"}, "notes_on_the_results": {"notes": ["Charges from +3 to −3 were calculated, in a supercell of 48 atoms whose images lie 9.7 Å apart. There, at one mean-value k-point, away from Γ, VASP relaxed 54 defect structures with PBEsol, and then, with r²SCAN, the best at each charge that the defect held. A relaxation stops, often at its first step in the second functional, once it is predicted to gain under 4 meV more in the first or 8 meV in the second, and that gain is counted. One that runs out of steps may have up to 50 meV left. The size correction (after Kumagai and Oba) uses a static permittivity of 9.1 to 14.4 by axis. Of three sites it is on the one that is lowest at a charge of −3, by 0.59 and 1.07 eV in PBEsol. Its other charges were started only there, and on another site its levels may differ.", "VASP then ran HSE06 on seven of the defect's structures and on the perfect cell, with the atoms held. Those are the states that were stable in r²SCAN or might become so, and the hybrid hasn't tested any other charge. The valence-band top is the perfect cell's highest level, moved by r²SCAN's step from its k-point to the true top, and the gap of 5.0 eV is HSE06's by our DFT code.", "As the Fermi level rises through the gap, the defect's charge goes from +3 to +2, then +1, then 0, then −1, then −2, then −3. (+3/+2) lies 0.54 eV above the valence-band top and 4.51 eV below the conduction-band bottom. (+2/+1) lies 0.94 eV above the valence-band top and 4.10 eV below the conduction-band bottom. (+1/0) lies 2.09 eV above the valence-band top and 2.95 eV below the conduction-band bottom. (0/−1) lies 2.26 eV above the valence-band top and 2.78 eV below the conduction-band bottom. (−1/−2) lies 2.51 eV above the valence-band top and 2.53 eV below the conduction-band bottom. (−2/−3) lies 2.62 eV above the valence-band top and 2.42 eV below the conduction-band bottom.", "Counting from the valence-band top, the study from r²SCAN's energies, in the same gap, has (+3/+2) at 0.36 eV; (+2/+1) at 0.98 eV; (+1/0) at 1.92 eV; (0/−1) at 2.12 eV; (−1/−2) at 2.41 eV; (−2/−3) at 2.53 eV.", "At a charge of −3, its 4 nearest O (at first 1.81 to 1.85 Å away) move by up to 0.4 Å outwards. At a charge of −2, with one unpaired electron and 90% of the atoms' spin on one O, its 4 nearest O (at first 1.81 to 1.85 Å away) move by up to 0.4 Å outwards and 0.1 Å inwards. At a charge of −1, one O atom nearby moves 1.4 Å, and then has 1 O at 1.48 Å. At a charge of 0, with one unpaired electron and 94% of the atoms' spin on two O, one O atom nearby moves 1.5 Å, and then has 1 O at 1.34 Å. At a charge of +1, one O atom nearby moves 1.9 Å, into the empty site, and then has 2 O at 1.44 Å.", "At a charge of +3, HSE06 leaves a force of 1.0 eV/Å, net of any in the perfect cell, on an atom, so that state might gain up to some tenths of an eV by relaxing.", "At a charge of 0, −1 and −3 at least one starting structure didn't settle, or rearranged the whole cell, and is left out. At a charge of −1 or above, the vacancy's holes can bond the anions around it in many ways. So further starting structures brought those anions together, or moved one towards the empty site. The most promising new structures, if any, were also relaxed in r²SCAN, and count where it finds them clearly lower. A still lower one isn't ruled out.", "The charges 0 and −2 are stable by 0.08 eV at most, which is within this method's error, so they may not all be stable. In the study in r²SCAN, the last hole at a charge of +3 and +2 is bound hardly more deeply, if at all, than one that traps itself in the perfect crystal, which gains 0.90 eV with its self-interaction avoided. So it may belong or pass to the host, and those charges may not be stable. HSE06 often makes so wide a gap too narrow, by a few tenths of an eV or, in the widest, by over 2 eV, so levels may lie further from one edge or both than is given, and one just inside the true gap may be missed."], "on_the_method": {"known_error": "This sort of defect wasn't checked systematically, but donors' levels deeper than 0.1 eV were 0.3 eV from measured ones on average, and anion vacancies' 0.5 eV."}}, "run_times": {"this_property": ["Our DFT code, r²SCAN single point (24 atoms, 24 k-points): 16 s on 4 vCPUs (AMD EPYC).", "Our DFT code, HSE06 single point with band energies (24 atoms, 16 k-points, bands at 1 k-point): 93 s on 16 vCPUs (AMD EPYC).", "Our DFT code, r²SCAN single point with band energies (24 atoms, 54 k-points, bands at 4 k-points): 26 s on 4 vCPUs (AMD EPYC).", "Our DFT code, r²SCAN DFPT Γ-point phonons, permittivity and Born charges with their ground state (24 atoms, 24 k-points, further k-points of its own for the field's response): 74 s on 16 vCPUs (AMD EPYC).", "pydefect, finite-size charge corrections, 66 runs: 2 to 4 s each on 4 vCPUs, summing to 2.4 min.", "Its runs, timed or not, include those on the perfect crystal, and the semilocal search for the defect's structures."]}}